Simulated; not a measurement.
{"formula": "C6H8O2", "space_group": "C2/m", "property": "orbital make-up of the electronic states", "method": {"name": "r²SCAN+rVV10, with Löwdin's projections of the states", "program": "our DFT code", "known_error": "In our tests on 61 crystals, our DFT code and VASP agreed within 0.05 eV on a centre and 1 point on a share nine times in ten, but another choice of orbitals often changes a share by 10 to 60% of itself, and typically moves a centre by 0.1 eV, or by 0.3 for an early metal's d and 0.7 for a metal's p."}, "notes": ["Our DFT code projects the states on free atoms' orbitals, made orthogonal by Löwdin's method, and our own script averages over energy, so counts and shares are approximate.", "A shell's centre is the mean energy of the middle 80% of its filled states, over all its element's atoms, and its marks are the means around their 10% and 90% points. Its count includes its share of the bonds, so a formally empty shell has one too.", "What a shell has below the lowest energy that is counted, as in the 2s bands of N, O and F, is left out, so its count can be short.", "Energies are from the valence-band top, and states are counted down to −12 eV. A shell may have gaps between its marks, so its centre is a mean and needn't be a level. Weight in a distant band can pull a mark far out, and the centre too.", "The shares of the highest filled and the lowest empty state are means over any states that are degenerate with them. Those within 0.3 eV can differ, since a flatter band nearby can outweigh that state.", "The rest of the states lies in shells that aren't named, such as most elements' outer s, or in no orbital, as between the atoms.", "The remaining notes are on the crystal's structure and ground state.", "In a crystal of molecules, the gap in r²SCAN+rVV10 was typically 35 to 45% narrower than by G₀W₀ in our tests."], "structure": {"cell": {"a": 9.436, "b": 6.466, "c": 8.2, "beta": 99.52}, "sites": [["C", "4i", 0.1788, 0, 0.4186], ["C", "4i", 0.2757, 0, 0.1988], ["C", "8j", 0.0865, 0.1586, 0.3047], ["C", "8j", 0.1803, 0.1937, 0.1719], ["H", "4i", 0.1791, 0, 0.5509], ["H", "4i", 0.3713, 0, 0.1403], ["H", "8j", 0.04, 0.2941, 0.3546], ["H", "8j", 0.1165, 0.2018, 0.0485], ["H", "8j", 0.2469, 0.3318, 0.1963], ["O", "4i", 0.0209, 0, 0.7511], ["O", "4i", 0.3182, 0, 0.3767]], "relaxed_in": "r²SCAN+rVV10", "starting_structure": "a measured one from the Crystallography Open Database"}, "values": {"filled_shells": {"C 2p": {"electrons_per_atom": 2.7, "centre_eV": -4.64, "lower_mark_eV": -8.7, "upper_mark_eV": -1.4}, "H 1s": {"electrons_per_atom": 0.7, "centre_eV": -5.37, "lower_mark_eV": -9.4, "upper_mark_eV": -2.1}, "O 2p": {"electrons_per_atom": 4.4, "centre_eV": -3.24, "lower_mark_eV": -7.7, "upper_mark_eV": -0.3}}, "shares_within_0.3_eV_of_the_valence_band_top_percent": {"O 2p": 63, "C 2p": 26, "H 1s": 8, "the rest": 3}, "shares_within_0.3_eV_of_the_conduction_band_bottom_percent": {"C 2p": 36, "H 1s": 29, "O 2p": 4, "the rest": 31}, "shares_of_the_highest_filled_state_percent": {"O 2p": 62, "C 2p": 28, "H 1s": 7, "the rest": 2}, "shares_of_the_lowest_empty_state_percent": {"H 1s": 46, "C 2p": 18, "O 2p": 1, "the rest": 36}}, "ground_state": {"method": "r²SCAN+rVV10", "program": "our DFT code", "energy_above_hull_meV_per_atom": 266, "magnetic_order": "none"}, "notes_on_the_results": {"notes": ["The remaining notes are on the crystal's structure and ground state.", "Its volume ends 7% smaller than in the measured structure from which it began. The calculation leaves out thermal and zero-point expansion.", "Another structure of this formula, a measured one (COD 2022053) in space group C2/m too, made of separate C₆H₈O₂ molecules whose atoms are bonded differently, lies 133 meV per atom below the crystal."]}, "run_times": {"this_property": ["Our DFT code, r²SCAN+rVV10 single point with density of states (32 atoms, 75 k-points, 847-point k-mesh for the density of states): 15 s on 16 vCPUs (AMD EPYC)."]}}